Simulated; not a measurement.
{"formula": "Nb3TeBr4Cl3", "space_group": "P3m1", "property": "one free layer's structure and bands, and the energy to peel it off the crystal", "method": {"name": "r²SCAN+rVV10, with HSE06 for the gap that is marked so", "program": "dft", "known_error": "In our tests its exfoliation energies lay within the wide scatter of measurements for three crystals and 35% under the one measurement for a fourth, the gaps of 11 monolayers were on average a fifth narrower than tunnelling spectra give on a substrate (which itself narrows them), and the ionisation energies of three dichalcogenides were within 0.15 eV of the usual values on a substrate, so that with the narrow gaps their affinities came out 0.4 to 0.6 eV too large, while wide-gap BN's ionisation energy was 1.5 eV too small. Those tests were all without HSE06."}, "notes": ["The layer is polar, so its ionisation energies and affinities are for its lower face and then its upper one, by the heights in its structure.", "The layer's other figures leave out spin–orbit coupling.", "The shortest contact between the crystal's layers is Te–Cl.", "The layer was relaxed with about 14 Å of vacuum between its images, keeping its symmetry, and wasn't tested for distortions or unstable vibrations. Its cell is converged to about 0.3% by its stress, with any steps made between relaxations in fixed cells.", "The space group and the ground state are the bulk crystal's, as are the sizes of the errors in the later notes, though their warnings about the method hold for the layer too."], "caution": "Some of these results are doubtful; see the notes after them.", "structure": {"free_layer": {"layer_group_in_its_standard_setting": "p3m1", "cell": {"a": 7.117, "b": 7.117, "gamma": 120.0}, "columns": ["element", "x", "y", "height_Å"], "atoms": [["Nb", 0.1975, 0.395, -0.283], ["Nb", 0.1975, 0.8025, -0.283], ["Nb", 0.605, 0.8025, -0.283], ["Te", 0.3333, 0.6667, 1.845], ["Br", 0.0, 0.0, -1.754], ["Br", 0.3368, 0.1684, 1.109], ["Br", 0.8316, 0.1684, 1.109], ["Br", 0.8316, 0.6632, 1.109], ["Cl", 0.0088, 0.5044, -1.845], ["Cl", 0.4956, 0.5044, -1.845], ["Cl", 0.4956, 0.9912, -1.845]], "relaxed_in": "r²SCAN+rVV10"}, "bulk_crystal": {"cell": {"a": 7.103, "c": 6.597}, "sites": [["Nb", "3d", 0.1362, 0.8638, 0], ["Te", "1a", 0, 0, 0.3199], ["Br", "1b", "1/3", "2/3", 0.7745], ["Br", "3d", 0.5013, 0.4987, 0.2148], ["Cl", "3d", 0.8358, 0.1642, 0.7657]], "relaxed_in": "r²SCAN+rVV10", "starting_structure": "a calculated one, made by putting other elements into a structure from the Materials Project or the Crystallography Open Database and relaxing it with the learned potential PET-OMat"}}, "values": {"exfoliation_energy_meV_per_Å2": 13.3, "exfoliation_energy_meV_per_atom": 53, "layer_band_gap_eV": 1.01, "layer_gap_is_direct": true, "layer_valence_top_at": "M", "layer_conduction_bottom_at": "M", "layer_band_gap_hse06_eV": 1.69, "layer_band_gap_with_spin_orbit_eV": 1.01, "layer_ionisation_energy_eV": [5.44, 5.65], "layer_electron_affinity_eV": [4.43, 4.64], "layer_step_in_vacuum_level_eV": 0.2, "layer_magnetic_order": "none", "layer_thickness_between_outermost_nuclei_Å": 3.69, "layer_strain_when_freed_percent": 0.2, "layer_spacing_in_the_crystal_Å": 6.6, "shortest_contact_between_layers_Å": 3.57}, "ground_state": {"method": "r²SCAN+rVV10", "program": "dft", "energy_above_hull_meV_per_atom": 2, "magnetic_order": "none"}, "notes_on_the_results": {"notes": ["Where the edges lie is less sure than the gap, since other valleys may come close.", "In HSE06, by the DFT code, at the same positions and without spin–orbit coupling or a dipole correction, the layer's gap is 1.69 eV, direct or nearly so. The crystal's gap in HSE06 is 1.59 eV.", "In the DFT code's r²SCAN+rVV10, with no dipole correction, the layer's gap is 1.01 eV with spin–orbit coupling and 1.01 eV without.", "The remaining notes are on the crystal's structure and ground state.", "At its size, the gap in r²SCAN+rVV10 is typically 20 to 40% too narrow, by our tests, and can be under half the real one."]}, "run_times": {"this_property": ["r²SCAN+rVV10 single point, 7 runs (11 atoms): from 14 s (25 k-points, cell with vacuum) to 30 s (150 k-points) on 4 vCPUs (AMD EPYC), summing to 2.2 min.", "r²SCAN+rVV10 single point, 7 runs (11 atoms, 150 k-points): 9 to 15 s each on 16 vCPUs, summing to 80 s.", "r²SCAN+rVV10 relaxation in a fixed cell, 3 runs (11 atoms, 25 k-points, cell with vacuum): from 9 s (4 steps) to 11 s (5 steps) on 16 vCPUs, summing to 30 s.", "r²SCAN+rVV10 single point with band energies, 4 runs (11 atoms, 16 k-points, cell with vacuum): from 19 s (bands at 10 k-points) to 24 s (bands at 14 k-points) on 4 vCPUs (AMD EPYC), summing to 86 s.", "HSE06 single point with band energies (11 atoms, 36 k-points, bands at 1 k-point, cell with vacuum): 24 s on 32 vCPUs (AMD EPYC).", "HSE06 single point (11 atoms, 4×4×4 k-mesh): 41 s on 16 vCPUs (Intel Xeon).", "r²SCAN+rVV10+SOC single point with band energies (11 atoms, 9 k-points, bands at 8 k-points, cell with vacuum): 16 s on 16 vCPUs (AMD EPYC).", "Together these used 72 vCPU-minutes."]}}